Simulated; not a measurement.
{"formula": "RaSrPo2", "space_group": "R-3m", "property": "effective masses", "method": {"name": "r²SCAN+rVV10 without spin–orbit coupling or phonons, as the bare bands' conductivity masses, averaged over each edge's carriers at 300 K", "program": "The DFT code and BoltzTraP2 26.3.1", "known_error": "Without spin–orbit coupling, masses in compounds of Tl, Pb, Bi, Po or At can be far off, and in our tests on two lead chalcogenides were about four times the measured ones or more."}, "notes": ["A carrier's mass is the harmonic mean over directions.", "The distance to the next band is the least at one k-point, among the states within 0.1 eV of the edge.", "Spin–orbit coupling on its heavy atoms can change the masses markedly.", "Coordinates of k are in the reciprocal axes of the conventional cell.", "The remaining notes are on the crystal's structure and ground state.", "Nearly all the compounds of Po and Ra from which the hull is built are copies of like elements' compounds, so a missing competing phase is likelier than usual.", "Without spin–orbit coupling, the gap in r²SCAN+rVV10 of a compound of Pb, Bi or Po can be far wider than the real one, as it is in PbTe and Bi₂Te₃.", "With spin–orbit coupling a gap in r²SCAN+rVV10 is usually too narrow, so it needn't be nearer the real one than the gap without."], "structure": {"cell": {"a": 5.001, "c": 24.578}, "sites": [["Ra", "3a", 0, 0, 0], ["Sr", "3b", 0, 0, 0.5], ["Po", "6c", 0, 0, 0.2434]], "relaxed_in": "r²SCAN+rVV10", "starting_structure": "a guess, made by putting other elements into another crystal's structure, with its cell estimated from like compounds, by learned potentials and a fit to DFT's volumes"}, "values": {"electron_mass_mₑ": 0.37, "electron_masses_by_direction_mₑ": {"in the ab plane": 0.37, "along c": 0.36}, "electron_density_of_states_mass_mₑ": 0.93, "effective_density_of_conduction_states_at_300_K_per_cm3": 2.3e+19, "conduction_bottom_at": "zone-boundary point k = (0, 0.5, 1)", "distance_to_the_next_conduction_band_eV": 1.88, "hole_mass_mₑ": 0.65, "hole_masses_by_direction_mₑ": {"in the ab plane": 0.68, "along c": 0.6}, "hole_density_of_states_mass_mₑ": 0.78, "effective_density_of_valence_states_at_300_K_per_cm3": 1.7e+19, "valence_top_at": "Γ", "distance_to_the_next_valence_band_eV": 0.0}, "ground_state": {"method": "r²SCAN+rVV10", "program": "dft", "energy_above_hull_meV_per_atom": 13, "magnetic_order": "none"}, "run_times": {"this_property": ["r²SCAN+rVV10 single point with band energies, 2 runs (4 atoms, 64 k-points): 23 s (bands at 35 k-points) and 40 s (bands at 166 k-points) on 4 vCPUs (Intel Xeon).", "r²SCAN+rVV10 single point with band energies, 4 runs (4 atoms, 64 k-points): from 7 s to 21 s (both of those: bands at 320 k-points) on 16 vCPUs, summing to 53 s.", "BoltzTraP2, band interpolation and Boltzmann transport (4 atoms, 4 bands, 671 irreducible k-points): 21 s on 4 vCPUs (Intel Xeon).", "Together these used 20 vCPU-minutes."]}}